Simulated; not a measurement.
{"material": "amorphous SiO₂/largely crystalline HfO₂ with an oxide layer of 75% Dy and 25% Lu", "family": "dipole layers between amorphous silica and largely crystalline hafnia", "design": {"dopant": "Dy", "codopant": "Lu", "share": 25}, "added_cations_1e14_per_cm2": {"Dy": 5.44, "Lu": 1.81}, "method": "Learned potentials made this structure. NEP89 quenched the two films, and PET-MAD relaxed them, and then, with every mass set to 25 u, melted the middle of the stack at 5000 K, held it at 3200 K for 4.5 ps, cooled it to 1400 K in 9 ps and then to 100 K, and relaxed it. r²SCAN in our DFT code at 500 eV (PAW, Γ point, dipole correction) then relaxed it for up to 12 steps, towards 0.12 eV/Å. Atoms tagged 0 stayed where the potentials put them, and those tagged 2 moved as one body. The undoped stacks' and crystalline oxides' values were calculated beforehand in our DFT code, with the same PAW files. A threshold shift is the vacuum step of a blank, which is the same stack with a layer of HfO₂, less this stack's. The learned potential is poor for open 4f shells, so it melted Y in place of Dy, and only the DFT relaxation tells the two apart. There Dy is trivalent, with its 4f electrons held in the core, so their levels are left out of the gap.", "check_against_measurements": "This method missed its check: for six elements, differences between mean shifts were 0.32 V off, where 0.25 was allowed and predicting no change gives 0.44. That supports a large change's direction, and not its size. The other quantities are unchecked. Measured with Dy alone, in other stacks: about −0.25 V from a 1 nm cap, of which an unknown share reached the interface (Van Elshocht et al., Journal of Vacuum Science and Technology B 27, 209, 2009). No measured shift was compared for Lu.", "limits": "There is no silicon channel, gate metal or fixed charge, and the layer was put at the interface by hand. The potentials have no explicit long-range electrostatics. PET-MAD's energies favour large dipoles more than r²SCAN's do, so it probably exaggerates differences between layers. The slab's free faces can set its gap. The melt's height is fixed by an assumed volume for each oxide, which the added thickness mostly repeats.", "note": "This is one small glass. Its step scatters from glass to glass by 0.6 to 1.2 V, depending on the layer, so only the mean of many is a prediction. A state's shares are as our DFT code divides it among the atoms, and another division would give other shares.", "caution": "Some of these results are doubtful; see the notes after them.", "zero_of_the_shifts": "The blank only adds HfO₂ to HfO₂, which should shift nothing, yet its vacuum step lies 0.26 ± 0.05 V from that of the stack with no layer, for an unknown cause. So the zero of these shifts is unsure by about that much, and those from the blank were mostly more negative than the measured ones.", "threshold_shift_of_all_cells_V": {"mean": -0.38, "standard_error": 0.07, "cells": 128, "mean_from_the_stack_with_no_layer": -0.116}, "r2SCAN": {"vacuum_step_hafnia_less_silica_eV": -0.711, "slab_gap_eV": 4.017, "highest_filled_state_shares": {"O": 0.93, "Si": 0.02, "Hf": 0.01, "Dy": 0.01, "Lu": 0.03}, "lowest_empty_state_shares": {"O": 0.56, "Si": 0.4, "Hf": 0.0, "Dy": 0.01, "Lu": 0.03}, "threshold_shift_V": -1.129, "largest_force_left_eV_per_angstrom": 0.114, "dopants": {"Dy": {"effective_coordination_number": 5.27, "oxygen_bond_angstrom": 2.259, "share_of_its_oxygens_on_Si": 0.36, "share_of_its_oxygens_on_Hf": 0.6}, "Lu": {"effective_coordination_number": 4.32, "oxygen_bond_angstrom": 2.135, "share_of_its_oxygens_on_Si": 0.9, "share_of_its_oxygens_on_Hf": 0.0}}, "Si_O_Si_bridges": 41, "oxygens_on_one_Si": 13, "O_O_bonds": 0}, "structure_from_the_learned_potentials": {"cell_angstrom": [10.5, 10.5, 29.0], "elements": "O Si O Si O O Si Si O Si O Si O O O O Si O O O O Si Si O O O Si O O O O O Si O O O O Si O O O O Si O O Si Si Si O O O Si O O Si O O O O O O Si Si O O O O O Si Si Si Si O Hf O O Hf O O O Hf Hf O O O Hf O Hf O Hf O O Hf O O O O Hf O O O O O Hf Hf O O Hf Hf O O Hf Hf O Hf O O Hf O O O O O O O O Hf O Hf O Hf O O O O O O Hf O O O Hf Hf Hf O O Dy Dy Dy O Lu O Dy O O Dy Lu O O O O O O Dy", "tags": "00111000011111000101011110011001010101110110101111110011011000000000001111222222211212111121222212111111212122222222212111122221112212121111211111111111111111111111", "positions_angstrom": [[10.264, 2.8, 5.295], [2.263, 7.018, 6.84], [5.391, 3.564, 10.129], [7.577, 9.983, 11.925], [3.217, 0.213, 12.012], [3.798, 2.827, 8.084], [10.419, 5.594, 7.335], [8.931, 3.667, 5.804], [3.517, 6.931, 5.836], [5.971, 4.836, 10.959], [3.121, 2.436, 10.66], [3.904, 3.328, 9.584], [7.985, 1.023, 11.516], [4.356, 8.983, 10.312], [2.628, 7.058, 8.42], [5.298, 7.05, 7.66], [6.586, 6.3, 8.252], [1.106, 0.643, 14.004], [7.691, 7.498, 8.318], [8.995, 6.343, 10.386], [1.378, 5.684, 6.656], [0.551, 2.185, 13.759], [3.097, 9.256, 11.366], [9.18, 2.577, 9.824], [0.058, 0.573, 10.566], [4.754, 1.205, 6.143], [3.985, 2.627, 6.48], [6.928, 9.403, 10.472], [3.317, 8.187, 12.598], [5.816, 10.239, 8.114], [1.142, 0.468, 5.925], [4.982, 5.45, 12.072], [9.658, 3.0, 8.365], [1.672, 9.016, 10.661], [2.437, 2.69, 5.932], [1.621, 3.436, 13.568], [10.167, 6.987, 8.111], [8.398, 5.803, 11.836], [5.195, 0.916, 10.474], [6.323, 9.737, 12.95], [7.506, 3.908, 5.018], [9.619, 8.843, 9.733], [5.593, 10.012, 9.772], [3.308, 9.922, 7.235], [10.2, 2.406, 15.13], [5.055, 7.336, 6.073], [0.465, 9.724, 9.822], [9.06, 7.433, 9.221], [6.174, 5.947, 9.76], [10.116, 2.289, 12.414], [8.936, 9.387, 12.528], [2.511, 7.616, 14.009], [1.452, 8.335, 6.331], [1.031, 9.946, 8.332], [2.41, 6.09, 9.65], [3.212, 4.789, 9.433], [5.306, 8.948, 5.849], [1.555, 6.233, 10.91], [7.447, 4.494, 11.509], [5.923, 6.235, 5.208], [10.247, 4.506, 8.517], [1.723, 9.815, 6.91], [6.281, 4.722, 5.779], [6.855, 5.044, 7.268], [4.933, 3.802, 5.851], [8.547, 2.899, 7.187], [9.44, 5.187, 6.114], [0.447, 2.175, 7.78], [0.943, 2.064, 6.21], [4.836, 10.209, 6.808], [4.126, 1.496, 11.597], [9.434, 1.61, 11.117], [5.621, 7.698, 14.698], [0.323, 9.325, 18.421], [0.628, 6.406, 23.919], [0.622, 8.848, 23.981], [9.377, 2.46, 23.558], [2.373, 6.456, 21.96], [4.123, 6.405, 23.917], [2.374, 1.208, 21.976], [2.373, 7.702, 23.549], [3.698, 3.367, 17.507], [0.543, 2.492, 20.213], [9.374, 9.18, 22.167], [6.244, 5.855, 17.923], [5.876, 2.46, 23.558], [4.071, 0.053, 20.263], [5.625, 1.805, 19.861], [2.892, 8.468, 15.294], [2.471, 6.293, 19.661], [5.871, 6.46, 21.96], [1.856, 2.236, 17.96], [0.626, 5.043, 22.442], [2.374, 3.926, 22.161], [7.625, 8.848, 23.982], [0.625, 3.605, 23.977], [7.802, 10.445, 20.408], [9.374, 7.704, 23.551], [2.317, 4.865, 18.24], [6.01, 8.386, 19.718], [5.532, 3.108, 18.257], [3.394, 2.325, 15.812], [3.709, 2.555, 19.73], [9.533, 6.425, 19.767], [4.124, 10.295, 22.458], [0.45, 10.44, 20.18], [9.377, 6.456, 21.964], [0.586, 3.751, 18.684], [7.626, 10.296, 22.461], [5.876, 3.931, 22.163], [7.626, 1.163, 23.935], [2.375, 2.458, 23.559], [0.624, 10.295, 22.459], [9.378, 3.926, 22.159], [7.628, 5.042, 22.44], [0.628, 1.161, 23.935], [4.123, 8.846, 23.979], [9.198, 1.428, 19.885], [4.126, 1.16, 23.934], [9.528, 2.587, 18.091], [4.184, 5.412, 20.336], [9.086, 0.142, 18.193], [6.001, 0.39, 18.543], [5.876, 9.184, 22.171], [7.628, 3.605, 23.973], [5.875, 1.212, 21.976], [5.874, 7.702, 23.549], [3.814, 7.453, 18.555], [7.438, 9.378, 18.67], [7.664, 5.59, 20.25], [4.124, 5.042, 22.442], [2.374, 9.181, 22.168], [7.542, 2.604, 19.893], [9.375, 1.207, 21.978], [0.927, 7.57, 19.273], [7.623, 6.408, 23.913], [2.343, 10.087, 18.366], [2.243, 1.199, 19.791], [0.69, 5.208, 20.304], [6.226, 8.657, 17.206], [4.124, 3.603, 23.975], [9.0, 1.421, 16.365], [4.43, 9.484, 18.447], [5.841, 6.435, 19.759], [7.501, 6.967, 12.429], [9.56, 5.327, 12.803], [4.805, 6.821, 16.46], [2.381, 0.294, 16.012], [3.776, 3.806, 14.178], [4.355, 10.239, 16.593], [1.038, 5.473, 12.841], [4.625, 2.287, 12.87], [6.14, 9.77, 15.232], [7.487, 2.537, 16.338], [4.285, 4.749, 16.152], [10.14, 9.398, 14.237], [5.592, 7.54, 12.649], [9.023, 8.1, 18.795], [0.912, 7.609, 13.67], [9.581, 5.154, 18.274], [8.309, 10.28, 15.388], [0.416, 9.743, 16.47], [2.875, 6.02, 14.02], [7.53, 3.947, 17.986]]}, "structure_after_r2SCAN": {"cell_angstrom": [10.5, 10.5, 29.0], "elements": "O Si O Si O O Si Si O Si O Si O O O O Si O O O O Si Si O O O Si O O O O O Si O O O O Si O O O O Si O O Si Si Si O O O Si O O Si O O O O O O Si Si O O O O O Si Si Si Si O Hf O O Hf O O O Hf Hf O O O Hf O Hf O Hf O O Hf O O O O Hf O O O O O Hf Hf O O Hf Hf O O Hf Hf O Hf O O Hf O O O O O O O O Hf O Hf O Hf O O O O O O Hf O O O Hf Hf Hf O O Dy Dy Dy O Lu O Dy O O Dy Lu O O O O O O Dy", "tags": "00111000011111000101011110011001010101110110101111110011011000000000001111222222211212111121222212111111212122222222212111122221112212121111211111111111111111111111", "positions_angstrom": [[10.264, 2.8, 5.295], [2.263, 7.018, 6.84], [5.455, 3.569, 10.074], [7.635, 10.009, 11.826], [3.304, 0.24, 11.985], [3.798, 2.827, 8.084], [10.419, 5.594, 7.335], [8.931, 3.667, 5.804], [3.517, 6.931, 5.836], [6.022, 4.821, 10.942], [3.189, 2.452, 10.653], [3.953, 3.348, 9.571], [8.025, 1.07, 11.524], [4.405, 9.004, 10.273], [2.628, 7.058, 8.42], [5.298, 7.05, 7.66], [6.586, 6.3, 8.252], [1.186, 0.823, 13.793], [7.691, 7.498, 8.318], [9.028, 6.342, 10.373], [1.378, 5.684, 6.656], [0.675, 2.372, 13.577], [3.14, 9.306, 11.308], [9.127, 2.59, 9.792], [0.056, 0.614, 10.536], [4.754, 1.205, 6.143], [3.985, 2.627, 6.48], [7.013, 9.44, 10.367], [3.342, 8.214, 12.503], [5.816, 10.239, 8.114], [1.142, 0.468, 5.925], [5.018, 5.389, 12.08], [9.658, 3.0, 8.365], [1.698, 9.089, 10.648], [2.437, 2.69, 5.932], [1.762, 3.588, 13.336], [10.167, 6.987, 8.111], [8.429, 5.81, 11.82], [5.256, 0.938, 10.427], [6.329, 9.792, 12.768], [7.506, 3.908, 5.018], [9.64, 8.847, 9.724], [5.64, 10.032, 9.744], [3.308, 9.922, 7.235], [10.388, 2.652, 14.968], [5.055, 7.336, 6.073], [0.464, 9.751, 9.816], [9.066, 7.442, 9.216], [6.174, 5.968, 9.77], [10.157, 2.444, 12.298], [8.972, 9.38, 12.419], [2.544, 7.782, 13.954], [1.452, 8.335, 6.331], [1.031, 9.946, 8.332], [2.431, 6.096, 9.651], [3.265, 4.814, 9.462], [5.306, 8.948, 5.849], [1.564, 6.284, 10.893], [7.504, 4.489, 11.47], [5.923, 6.235, 5.208], [10.247, 4.506, 8.517], [1.723, 9.815, 6.91], [6.281, 4.722, 5.779], [6.855, 5.044, 7.268], [4.933, 3.802, 5.851], [8.547, 2.899, 7.187], [9.44, 5.187, 6.114], [0.447, 2.175, 7.78], [0.943, 2.064, 6.21], [4.836, 10.209, 6.808], [4.218, 1.518, 11.567], [9.45, 1.669, 11.085], [5.655, 7.889, 14.517], [0.438, 9.574, 18.165], [0.757, 6.691, 23.597], [0.752, 9.133, 23.658], [9.506, 2.745, 23.236], [2.502, 6.74, 21.638], [4.252, 6.69, 23.595], [2.504, 1.493, 21.654], [2.503, 7.986, 23.227], [3.84, 3.592, 17.221], [0.679, 2.774, 19.894], [9.503, 9.465, 21.845], [6.367, 6.122, 17.635], [6.006, 2.745, 23.236], [4.208, 0.32, 19.948], [5.774, 2.064, 19.541], [2.941, 8.711, 15.166], [2.597, 6.533, 19.357], [6.0, 6.744, 21.637], [1.962, 2.461, 17.649], [0.756, 5.328, 22.12], [2.504, 4.211, 21.839], [7.754, 9.133, 23.66], [0.754, 3.89, 23.655], [7.916, 10.73, 20.09], [9.503, 7.989, 23.228], [2.467, 5.119, 17.909], [6.16, 8.657, 19.435], [5.682, 3.364, 17.965], [3.481, 2.57, 15.546], [3.837, 2.806, 19.399], [9.669, 6.683, 19.436], [4.254, 10.58, 22.136], [0.574, 10.716, 19.889], [9.506, 6.741, 21.641], [0.717, 4.009, 18.348], [7.755, 10.581, 22.138], [6.005, 4.216, 21.841], [7.755, 1.448, 23.613], [2.504, 2.743, 23.236], [0.754, 10.58, 22.137], [9.508, 4.211, 21.837], [7.757, 5.327, 22.118], [0.757, 1.446, 23.613], [4.252, 9.131, 23.656], [9.322, 1.716, 19.58], [4.255, 1.445, 23.612], [9.636, 2.866, 17.795], [4.314, 5.666, 20.019], [9.208, 0.421, 17.908], [6.139, 0.656, 18.217], [6.005, 9.469, 21.849], [7.757, 3.89, 23.651], [6.004, 1.497, 21.654], [6.003, 7.987, 23.227], [3.943, 7.714, 18.292], [7.561, 9.647, 18.362], [7.799, 5.855, 19.925], [4.254, 5.327, 22.12], [2.503, 9.466, 21.845], [7.675, 2.891, 19.588], [9.505, 1.492, 21.655], [1.054, 7.815, 18.97], [7.752, 6.693, 23.591], [2.457, 10.329, 18.084], [2.369, 1.463, 19.48], [0.822, 5.46, 19.975], [6.3, 8.895, 16.944], [4.253, 3.888, 23.652], [9.079, 1.681, 16.107], [4.559, 9.743, 18.146], [5.972, 6.714, 19.464], [7.494, 6.96, 12.371], [9.573, 5.372, 12.825], [4.851, 6.998, 16.239], [2.464, 0.576, 15.8], [3.948, 4.011, 13.93], [4.462, 10.543, 16.318], [1.047, 5.632, 12.853], [4.772, 2.307, 12.81], [6.196, 9.984, 15.011], [7.598, 2.816, 16.043], [4.531, 4.91, 15.872], [10.229, 9.598, 14.102], [5.607, 7.612, 12.508], [9.147, 8.37, 18.498], [0.947, 7.773, 13.605], [9.729, 5.439, 17.933], [8.373, 10.525, 15.158], [0.494, 9.987, 16.229], [2.904, 6.194, 14.043], [7.655, 4.238, 17.681]]}, "notes_on_the_results": {"known_limit": "Where our DFT code holds a lanthanide's 4f shell in the core, it uses pslibrary's PAW files with an added f projector. That projector was set by agreement with VASP, so a repeat in VASP isn't wholly independent. "}, "run_times": ["melt and quench of 2 cells with the learned potential PET-MAD, 64 runs (164 atoms): 1,991 to 6,834 s each on 4 vCPUs (AMD EPYC, Intel Xeon).", "r²SCAN relaxation in our DFT code, 128 runs (164 atoms): 151 to 884 s each on 16 vCPUs (AMD EPYC, Intel Xeon).", "HSE06 single point in our DFT code, 4 runs (164 atoms): 485 to 964 s each on 16 vCPUs (AMD EPYC, Intel Xeon)."]}